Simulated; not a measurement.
{"formula": "Pb(SeH)I", "space_group": "P6_3mc", "property": "orbital make-up of the electronic states", "method": {"name": "r²SCAN+rVV10, with Löwdin's projections of the states", "program": "our DFT code", "known_error": "In our tests on 61 crystals, our DFT code and VASP agreed within 0.05 eV on a centre and 1 point on a share nine times in ten, but another choice of orbitals often changes a share by 10 to 60% of itself, and typically moves a centre by 0.1 eV, or by 0.3 for an early metal's d and 0.7 for a metal's p."}, "notes": ["Our DFT code projects the states on free atoms' orbitals, made orthogonal by Löwdin's method, and our own script averages over energy, so counts and shares are approximate.", "A shell's centre is the mean energy of the middle 80% of its filled states, over all its element's atoms, and its marks are the means around their 10% and 90% points. Its count includes its share of the bonds, so a formally empty shell has one too.", "The shares of the highest filled and the lowest empty state are means over any states that are degenerate with them. Those within 0.3 eV can differ, since a flatter band nearby can outweigh that state.", "The rest of the states lies in shells that aren't named, such as most elements' outer s, or in no orbital, as between the atoms.", "These states are calculated without spin–orbit coupling, which would split I 5p, Pb 6p and Se 4p.", "The remaining notes are on the crystal's structure and ground state.", "Without spin–orbit coupling, the gap in r²SCAN+rVV10 of a compound of Pb, Bi or Po can be far wider than the real one, as it is in PbTe and Bi₂Te₃.", "With spin–orbit coupling a gap in r²SCAN+rVV10 is usually too narrow, so it needn't be nearer the real one than the gap without."], "values": {"filled_shells": {"Pb 6s": {"electrons_per_atom": 2.0, "centre_eV": -7.02, "lower_mark_eV": -8.4, "upper_mark_eV": -1.2}, "Pb 6p": {"electrons_per_atom": 1.5, "centre_eV": null, "lower_mark_eV": null, "upper_mark_eV": -1.5}, "H 1s": {"electrons_per_atom": 0.6, "centre_eV": -4.72, "lower_mark_eV": -6.3, "upper_mark_eV": -3.4}, "Se 4p": {"electrons_per_atom": 4.5, "centre_eV": -2.37, "lower_mark_eV": null, "upper_mark_eV": -0.4}, "I 5p": {"electrons_per_atom": 5.4, "centre_eV": -1.6, "lower_mark_eV": -2.9, "upper_mark_eV": -0.6}}, "shares_within_0.3_eV_of_the_valence_band_top_percent": {"Se 4p": 50, "I 5p": 32, "Pb 6s": 14, "Pb 6p": 2, "the rest": 1}, "shares_within_0.3_eV_of_the_conduction_band_bottom_percent": {"Pb 6p": 78, "I 5p": 6, "Se 4p": 5, "H 1s": 3, "the rest": 9}, "shares_of_the_highest_filled_state_percent": {"Se 4p": 50, "I 5p": 33, "Pb 6s": 14, "Pb 6p": 2, "the rest": 1}, "shares_of_the_lowest_empty_state_percent": {"Pb 6p": 86, "H 1s": 2, "Se 4p": 1, "I 5p": 1, "the rest": 10}}, "structure": {"cell": {"a": 4.719, "c": 12.78}, "sites": [["Pb", "2b", "1/3", "2/3", 0], ["H", "2a", 0, 0, 0.2139], ["Se", "2a", 0, 0, 0.0991], ["I", "2b", "1/3", "2/3", 0.3487]], "relaxed_in": "r²SCAN+rVV10", "starting_structure": "a calculated one, made by putting other elements into a structure from the Materials Project or the Crystallography Open Database and relaxing it with the learned potential PET-OMat"}, "ground_state": {"method": "r²SCAN+rVV10", "program": "our DFT code", "energy_above_hull_meV_per_atom": 53, "magnetic_order": "none"}, "notes_on_the_results": {"notes": ["Part of Pb 6p lies far down, among the s bands, which pull its lower mark down to −11.0 eV, and can pull its centre too, which comes out at −3.23 eV, so neither is given as a value.", "Part of Se 4p lies far down, among the s bands, which pull its lower mark down to −5.7 eV, so that isn't given as a value.", "Energies are from the valence-band top, and states are counted down to −12 eV, or −17 for Pb 6s, Pb 6p, Se 4p and I 5p. A shell may have gaps between its marks, so its centre is a mean and needn't be a level. Weight in a distant band can pull a mark far out, and the centre too."]}, "run_times": {"this_property": ["Our DFT code, r²SCAN+rVV10 single point with density of states (8 atoms, 108 k-points, 980-point k-mesh for the density of states): 27 s on 16 vCPUs (Intel Xeon)."]}}